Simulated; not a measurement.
{"formula": "C28H12F2I2N4S12", "space_group": "P-1", "property": "relaxed structure and formation energy", "method": {"name": "r²SCAN+rVV10", "program": "dft", "known_error": "On molecular and organic crystals with hydrogen in our tests, none with a Hubbard U, it put 14 formation energies 0.1 eV per atom below their measured enthalpies, and made volumes 5% too small, on average. Its competing phases and elements may have used any of our builds. Put on one zero, their energies agreed within 0.13 meV per atom in nine of ten, but about one magnetic run in fifty ended in another state."}, "notes": ["DFT took every step of the relaxation. No distortion of lower symmetry was looked for, except any that an order of spins or orbitals brings, so the crystal may be unstable against one.", "The values with spin–orbit coupling rest on a further run, with no atom moved and the spins started along c. All the others leave it out.", "The hull is built from a list of measured and predicted phases of these elements, in the same method. Most of those were relaxed by a learned potential and then loosely by DFT, which in a few left the potential's cell as it was.", "The formula unit of a net moment is C₁₄H₆N₂S₆IF.", "The states at the Fermi level are averaged over about 0.1 eV.", "The formation energy leaves out zero-point energy, which matters with so much hydrogen.", "The cohesive energy is relative to free atoms, and not to free molecules.", "An organic compound can lie far above the hull and still keep, since its bonds change only over high barriers.", "The groups are judged by their atoms' distances, and leave out bonds to metals.", "A label such as C1 counts that element's sites, in the structure's order.", "The formation energy is relative to graphite, H₂ molecules, N₂ molecules, orthorhombic S₈, solid I₂ and F₂ molecules.", "Our list of phases has no other structure of this formula, so none was compared.", "Without a U, r²SCAN+rVV10 can turn an insulating salt or complex with moments into a metal."], "caution": "Some of these results are doubtful; see the notes after them.", "values": {"formation_energy_eV_per_atom": 0.157, "energy_above_hull_meV_per_atom": 403, "cohesive_energy_eV_per_atom": 4.92, "band_gap_eV": 0.0, "states_at_fermi_level_per_eV_per_atom": 0.1, "unenhanced_sommerfeld_coefficient_mJ_per_K2_per_mol_of_atoms": 0.23, "density_g_per_cm3": 2.15, "volume_Å3_per_atom": 13.94, "magnetic_order": "ferromagnetic", "kind_of_order_is_decided_in_this_method": false, "net_moment_μB_per_formula_unit": 0.41, "formation_energy_with_spin_orbit_eV_per_atom": 0.157, "band_gap_with_spin_orbit_eV": 0.0, "states_at_fermi_level_with_spin_orbit_per_eV_per_atom": 0.1, "covalent_groups_of_non_metals_per_formula_unit": {"C8H5IS6": 2, "C12H2F2N4": 1}, "dimensions_of_bonding": 0, "is_polar": false, "nearest_neighbours_Å": {"C–H": 1.08, "C–N": 1.16, "C–C": 1.34, "C–F": 1.35, "C–S": 1.73, "C–I": 2.08}, "neighbours": {"C1, C3, C6 and C10": "1 C at 1.36 to 1.37 Å and 2 S at 1.73 to 1.75 Å", "C2": "1 H at 1.08 Å, 1 C at 1.34 Å and 1 S at 1.73 Å (C–C–S 117°)", "C4 and C5": "1 N at 1.16 Å and 1 C at 1.40 Å (N–C–C 175 to 179°)", "C7 and C11": "3 C at 1.40 to 1.43 Å", "C8 and C13": "2 H at 1.09 Å (108 to 109° apart), 1 C at 1.51 Å and 1 S at 1.81 Å (C–C–S 113 to 114°)", "C9": "1 C at 1.34 Å, 1 S at 1.74 Å (C–C–S 117°) and 1 I at 2.08 Å", "C12": "1 H at 1.08 Å and 2 C at 1.37 and 1.41 Å (C–C–C 120°)", "C14": "1 F at 1.35 Å and 2 C at 1.37 and 1.41 Å", "H1, H2, H3, H4, H5 and H6": "1 C at 1.08 to 1.09 Å", "N1 and N2": "1 C at 1.16 Å", "S1, S2, S3, S4, S5 and S6": "2 C at 1.73 to 1.81 Å (95 to 102° apart)", "I": "1 C at 2.08 Å", "F": "1 C at 1.35 Å"}, "lowest_mixture_of_other_formulas": [{"formula": "C", "share_of_atoms": 0.467}, {"formula": "S", "share_of_atoms": 0.2}, {"formula": "NH4I", "space_group": "P4/nmm", "share_of_atoms": 0.163, "formation_energy_eV_per_atom": -0.499, "structure_is_from": "the Materials Project"}, {"formula": "NH4HF2", "space_group": "Pmna", "share_of_atoms": 0.133, "formation_energy_eV_per_atom": -1.183, "structure_is_from": "the Materials Project"}, {"formula": "N2", "space_group": "P4_2/mnm", "share_of_atoms": 0.021, "formation_energy_eV_per_atom": -0.047, "structure_is_from": "the Materials Project"}, {"formula": "NH4I3", "space_group": "Pnma", "share_of_atoms": 0.017, "formation_energy_eV_per_atom": -0.387, "structure_is_from": "the Materials Project"}], "energy_above_that_mixture_meV_per_atom": 403}, "structure": {"cell": {"a": 6.648, "b": 7.556, "c": 17.412, "alpha": 93, "beta": 98.75, "gamma": 103.72}, "sites": [["C", "2i", 0.028, 0.2251, 0.0344], ["C", "2i", 0.034, 0.116, 0.1716], ["C", "2i", 0.0344, 0.7215, 0.0374], ["C", "2i", 0.0355, 0.9889, 0.6184], ["C", "2i", 0.0614, 0.2674, 0.5617], ["C", "2i", 0.0556, 0.6273, 0.1782], ["C", "2i", 0.0676, 0.9028, 0.428], ["C", "2i", 0.1873, 0.5015, 0.3177], ["C", "2i", 0.2353, 0.1538, 0.1608], ["C", "2i", 0.2556, 0.6583, 0.1631], ["C", "2i", 0.2837, 0.952, 0.464], ["C", "2i", 0.3722, 0.8282, 0.5075], ["C", "2i", 0.3979, 0.6332, 0.3175], ["C", "2i", 0.4208, 0.1233, 0.4589], ["H", "2i", 0.0223, 0.9314, 0.7759], ["H", "2i", 0.152, 0.4958, 0.3769], ["H", "2i", 0.1853, 0.3636, 0.2956], ["H", "2i", 0.2785, 0.6942, 0.5157], ["H", "2i", 0.4005, 0.7728, 0.3381], ["H", "2i", 0.4793, 0.4115, 0.6452], ["N", "2i", 0.1338, 0.9082, 0.6574], ["N", "2i", 0.1691, 0.409, 0.5544], ["S", "2i", 0.0343, 0.4317, 0.7359], ["S", "2i", 0.138, 0.3549, 0.8991], ["S", "2i", 0.151, 0.8513, 0.9039], ["S", "2i", 0.2882, 0.2306, 0.0718], ["S", "2i", 0.2954, 0.7256, 0.0712], ["S", "2i", 0.4801, 0.6359, 0.2229], ["I", "2i", 0.4914, 0.135, 0.2421], ["F", "2i", 0.3424, 0.2455, 0.4182]], "relaxed_in": "r²SCAN+rVV10", "before_relaxation": {"source": "a measured one from the Crystallography Open Database", "space_group": "P-1", "cell": {"a": 6.712, "b": 7.815, "c": 17.686, "alpha": 91.79, "beta": 99.44, "gamma": 105}, "sites": [["C", "2i", 0.0238, 0.2281, 0.0325], ["C", "2i", 0.0299, 0.1128, 0.1674], ["C", "2i", 0.0373, 0.7175, 0.038], ["C", "2i", 0.0365, 0.9999, 0.6192], ["C", "2i", 0.0592, 0.2701, 0.559], ["C", "2i", 0.0593, 0.6221, 0.1768], ["C", "2i", 0.0665, 0.8969, 0.4304], ["C", "2i", 0.1904, 0.4993, 0.315], ["C", "2i", 0.2295, 0.1523, 0.1573], ["C", "2i", 0.2564, 0.6538, 0.1623], ["C", "2i", 0.2833, 0.9494, 0.4645], ["C", "2i", 0.3755, 0.832, 0.5101], ["C", "2i", 0.3992, 0.629, 0.3149], ["C", "2i", 0.4214, 0.1159, 0.458], ["H", "2i", 0.0087, 0.9325, 0.7875], ["H", "2i", 0.1702, 0.4866, 0.3678], ["H", "2i", 0.1929, 0.3843, 0.2935], ["H", "2i", 0.2944, 0.7198, 0.5174], ["H", "2i", 0.3919, 0.7467, 0.3308], ["H", "2i", 0.496, 0.4021, 0.6476], ["N", "2i", 0.1354, 0.9267, 0.6585], ["N", "2i", 0.1662, 0.4067, 0.551], ["S", "2i", 0.0305, 0.4389, 0.7383], ["S", "2i", 0.1349, 0.3584, 0.8992], ["S", "2i", 0.1545, 0.8504, 0.9071], ["S", "2i", 0.2832, 0.2334, 0.0699], ["S", "2i", 0.2974, 0.7208, 0.0715], ["S", "2i", 0.4827, 0.6359, 0.2228], ["I", "2i", 0.482, 0.1275, 0.2373], ["F", "2i", 0.3403, 0.2327, 0.4159]]}}, "measured": ["Measured at an unlisted temperature: a = 6.712 Å, b = 7.815 Å, c = 17.686 Å, α = 91.79°, β = 99.44° and γ = 105.00° (Lieffrig et al., Crystal Growth & Design, 2012; COD 4506560). The relaxed volume is 5.1% smaller. In the measured cell, the relaxed fractional coordinates put every atom but H within 0.15 Å of its measured place, and every H within 0.24 Å. A measured place of H is often rough, above all where it was found with X-rays, which hardly see H and put it too near the atom that it is bonded to."], "notes_on_the_results": {"notes": ["Its volume ends 5% smaller than in the measured structure from which it began. The calculation leaves out thermal and zero-point expansion.", "The strongest bonds, judged by their lengths, form separate C₈H₅S₆I and C₁₂H₂N₄F₂ groups, and the shortest contact between those is H–N at 2.28 Å. That joins two of one kind of part, and not parts of different kinds. Between atoms other than H it is N–I at 2.92 Å.", "Started from a learned potential's guess instead, DFT ends with 56 of the 60 atoms over 0.15 Å from the places that are given, by up to 1.21 Å for H, in a cell that is strained by up to 11%. That is 127 meV higher for all 60 atoms together, though on another k-mesh.", "The magnetic order is undecided, since no order with opposed spins was tried. DFT often gives a metal weak moments that the real one lacks, so this one's may not be real.", "Its Fermi level lies about 0.3 eV below a gap of about 1.2 eV, with 2 holes between them for every 60 atoms."]}, "run_times": {"relaxation_and_ground_state": ["The learned potential PET-MAD, first guess at the structure, which DFT may not use (60 atoms): 58 s on 4 vCPUs (AMD EPYC).", "r²SCAN+rVV10 single point, 8 runs (60 atoms): from 15 s (40 k-points, light settings) to 71 s (40 k-points, spin-polarised, light settings) on 16 vCPUs, summing to 6.0 min.", "r²SCAN+rVV10 relaxation, 10 runs (60 atoms): from 70 s (120 k-points, 2 steps) to 11 min (50 k-points, spin-polarised, 15 steps) on 16 vCPUs, summing to 38 min.", "r²SCAN+rVV10 single point with band energies, 3 runs (60 atoms, 128 k-points, spin-polarised): from 4.3 min (bands at 17 k-points) to 6.6 min (bands at 51 k-points) on 16 vCPUs (Intel Xeon), summing to 18 min.", "r²SCAN+rVV10 single point with density of states (60 atoms, 30 k-points, 240-point k-mesh for the density of states, spin-polarised): 3.3 min on 16 vCPUs (Intel Xeon).", "r²SCAN+rVV10+SOC single point with density of states (60 atoms, 30 k-points, 240-point k-mesh for the density of states): 4.5 min on 16 vCPUs (Intel Xeon).", "Together these used 19 vCPU-hours."]}}